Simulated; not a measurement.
{"formula": "Ba3Hf2O7", "space_group": "I4/mmm", "property": "point defect", "of": {"defect": "F on O's site", "site": ["O", "4e", 0, 0, 0.3078]}, "method": {"name": "r²SCAN supercell at one k-point, searched from several starting structures in PBEsol, corrected for its size, and set against HSE06's band edges", "program": "VASP 6.6.1, with our DFT code for the band edges and the permittivity, and pydefect 0.10.1 for the correction"}, "notes": ["The remaining notes are on the crystal's structure and ground state.", "The gap in r²SCAN is typically 20 to 30% too narrow, by our tests."], "caution": "Some of these results are doubtful; see the notes after them.", "values": {"host_band_gap_eV": 5.19, "stable_charges": [1, 0], "transition_levels": [{"charges": "+1/0", "above_valence_band_eV": 5.18, "below_conduction_band_eV": 0.01, "kind": "shallow donor"}], "formation_energy_with_fermi_level_at_valence_band_top_eV": {"+1": -3.59, "0": 1.58}, "formation_energy_with_fermi_level_in_mid_gap_eV": -1.0, "growth_for_these_energies": {"favours_the_defect": "most", "chemical_potentials_from_elements_at_0_K_eV": {"F": -6.28, "O": -5.7}, "in_equilibrium_with": ["elemental Ba", "solid Ba₄Hf₃O₁₀ from the Materials Project", "solid BaF₂ from the Materials Project"]}}, "structure": {"cell": {"a": 4.174, "c": 21.815}, "sites": [["Ba", "2a", 0, 0, 0], ["Ba", "4e", 0, 0, 0.1861], ["Hf", "4e", 0, 0, 0.4032], ["O", "2b", 0, 0, 0.5], ["O", "4e", 0, 0, 0.3078], ["O", "8g", 0, 0.5, 0.0958]], "relaxed_in": "r²SCAN", "starting_structure": "a calculated one from the Materials Project"}, "ground_state": {"method": "r²SCAN", "program": "our DFT code", "energy_above_hull_meV_per_atom": 0, "magnetic_order": "none"}, "notes_on_the_results": {"notes": ["Charges from +1 to −1 were calculated, in a supercell of 108 atoms whose images lie 12.5 Å apart. There, at one mean-value k-point, away from Γ, VASP relaxed eleven defect structures with PBEsol, and then, with r²SCAN, the best at each charge that the defect held. A relaxation stops, often at its first step in the second functional, once it is predicted to gain under 4 meV more in the first or 8 meV in the second, and that gain is counted. One that runs out of steps may have up to 50 meV left. The size correction (after Kumagai and Oba) uses a static permittivity of 22 to 34 by axis. Of three sites it is on the one that is lowest at a charge of +1, by 0.19 and 0.50 eV in PBEsol. Its other charges were started only there, and on another site its levels may differ.", "Aligned by the mean electrostatic potential, HSE06's valence-band top lies 0.71 eV below r²SCAN's, and its conduction-band bottom 0.33 eV above r²SCAN's, whose gap is 4.14 eV with the supercell's settings. These values leave out spin–orbit coupling, which narrows the ground state's gap by 0.04 eV. Unless it is said below, a deep level stays put while those edges move, so its depth changes by that edge's shift.", "The level (+1/0) is shallow: no deeper state of its electron was found by a search that began in PBEsol, and a hydrogen-like model with a calculated band mass of 0.51 free-electron masses binds it by under 0.01 eV.", "At a charge of +1, it has 1 Hf at 2.28 Å and 5 Ba at 2.70 to 3.03 Å, where O had 1 Hf at 2.08 Å and 5 Ba at 2.66 to 2.95 Å.", "At a charge of −1 the extra electrons spread widely from each of the search's usual starting structures that settled in PBEsol, whose conduction band lies too low. So three distorted starting structures were relaxed again at a k-point where that band lies 0.19 eV higher. None gave a settled structure with those electrons localised in the gap. A DX centre isn't ruled out.", "F₂ and O₂ are taken as no richer than at 1000 K and 1 bar, and all else is at 0 K. With the Fermi level less than 3.59 eV above the valence-band top its energy is below zero, so it would form until it had pushed the Fermi level back.", "Only the nearest neighbours are listed, so longer bonds may be left out. HSE06 often makes so wide a gap too narrow, by a few tenths of an eV or, in the widest, by over 2 eV, so levels may lie further from one edge or both than is given, and one just inside the true gap may be missed. The edges' error also passes into the formation energies of charged states, and of those with a shallow or localised carrier."], "on_the_method": {"known_error": "Twenty donors' levels were 0.15 eV from measured ones on average, but the seven deeper than 0.1 eV were 0.4 off and the worst 1.4; formation energies were 0.5 eV off for Schottky and Frenkel pairs, nearly all in halides, and a like calculation of neutral oxygen vacancies was 0.8 eV off."}}, "run_times": {"this_property": ["Our DFT code, r²SCAN single point (12 atoms, 64 k-points): 14 s on 4 vCPUs (AMD EPYC 7R43).", "Our DFT code, HSE06 single point with band energies (12 atoms, 25 k-points, bands at 5 k-points): 24 s on 16 vCPUs (AMD EPYC).", "Our DFT code, r²SCAN single point with band energies (12 atoms, 147 k-points, bands at 4 k-points): 14 s on 4 vCPUs (Intel Xeon Platinum 8488C).", "Our DFT code, r²SCAN DFPT Γ-point phonons, permittivity and Born charges with their ground state (12 atoms, 64 k-points, further k-points of its own for the field's response): 27 s on 16 vCPUs (Intel Xeon).", "pydefect, finite-size charge corrections, 11 runs: 2 to 3 s each on 4 vCPUs (Intel Xeon), summing to 27 s.", "Its runs, timed or not, include those on the perfect crystal, and any on an element, but not those behind its hull of competing phases."]}}